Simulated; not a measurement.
{"subject": "Segregation of As in place of Si, at charge 0, to the Σ13 (510)[001] symmetric tilt boundary of Si (diamond)", "series": ["Guests in place of Si at the Σ13 (510)[001] symmetric tilt boundary of Si (diamond), in which the guest or its charge changes", "As in place of Si, at charge 0, at the grain boundaries of Si (diamond), in which the boundary changes"], "method": "Plane-wave PAW r²SCAN, at a cutoff of 390 eV, with no spin–orbit coupling, zero-point energy or entropy. The periodic cell has 232 sites and one guest for every 1.51 nm² of the boundary, 10.9 Å from its images. Its size is fixed, and its second boundary is 15.7 Å away. The learned potential PET-MAD proposed forms at the boundary from 57 starts. r²SCAN relaxed 13 of those forms, mostly the likeliest to be lowest, and then 9 distortions of its lowest. The perfect crystal, in a cell of 216 sites, was searched likewise. Throughout, the perfect crystal included, the guest replaces one Si atom. It may prefer another sort of site, which isn't compared here. A guest beside a vacancy wasn't tried, and a large one may lie lower there. Relaxations ran to 0.015 eV/Å, looser than the program's default, on 4 k-points with a Gaussian smearing of 0.01 eV. Each energy is a single point, with a search for lower electronic states, extrapolated to no smearing. The other cells' meshes are about as dense. The other methods are such single points on r²SCAN's lowest structures, scaled to their own volume of Si: HSE06 (300 eV, lengths × 0.999), DD-PBE0 (300 eV, lengths × 1.0024) and PBEsol (300 eV, lengths × 0.9978). DD-PBE0 is the dielectric-dependent hybrid, with 8.5% of exact exchange, from r²SCAN's ε∞ of the crystal. The hybrids' search is the program's lighter one, without its test of stability. Levels are one-electron energies, averaged over the k-points and counted from the perfect crystal's valence edge in the same method. Up to four near the gap are listed, if they lie in it or have a fifth of their weight near the guest. Neighbours are an element's atoms up to 1.25 times as far as its nearest. A segregation energy is a form's energy less that of the guest's lowest form in the perfect crystal, so a negative one means that the boundary binds it. For that, the perfect crystal's form was copied to places in the middle of a grain of the same cell and relaxed there, and their mean is the zero. The other methods take one copy, and are corrected by how far that lies from the mean in r²SCAN. Whether the guest would dissolve or precipitate isn't tested.", "known_errors": "In our tests on 11 cases in semiconductors, twice the area moved the lowest segregation energy by 0.02 eV on average (5% of the mean size, and at most 0.15 eV). Harder searches on other potentials found a form over 0.05 eV lower, in the bulk or at the boundary, in none of 20 random cases.", "lab_check": "Too few measurements could be compared to pass or fail our segregation energies in semiconductors. The mean error of r²SCAN was 0.62 eV for 3 enthalpies in polycrystalline Si (52% of their size, with all of ours too weakly bound). The median of three of our higher-energy boundaries stood for a polycrystal.", "clean_boundary": {"method": "r²SCAN", "crystal": "diamond", "sigma": 13, "disorientation_deg": 22.62, "energy_J_m2": 0.705, "excess_volume_A": 0.25, "work_of_separation_J_m2": 2.79, "roomiest_hole_radius_A": 2.68, "roomiest_hole_radius_in_the_bulk_A": 2.36, "repeat_in_coincidence_cells": 1, "found_by": "A search of 2,244 trials on interatomic potentials, ranked by the learned PET-MAD, varied the grains' slide, the boundary's number of atoms and its repeat, at the crystal's composition. r²SCAN relaxed the lowest candidates, and this is the lowest of those that ended soundly, or the simplest that ties with it. Another form lies within 3% of its energy.", "parted_faces": "That work of separation is to the faces that its cut leaves. "}, "gap_of_the_perfect_crystal_eV": {"r²SCAN": 0.77, "HSE06": 1.13, "DD-PBE0": 0.99, "PBEsol": 0.47}, "doubts": ["Some of these results are doubtful; see the notes after them."], "in_the_perfect_crystal": [{"form": "in place of Si", "note": "An electron or hole lies mostly in the host's states.", "r²SCAN": {"site_without_the_guest": {"neighbours": "4 Si at a mean 2.36 Å", "Voronoi_volume_A3": 20.2}, "guest_to_neighbours_A": {"Si": [2.43, 2.43, 2.43, 2.43]}, "guest_Voronoi_volume_A3": 21.5, "largest_move_of_the_host_A": 0.07, "guest_Bader_charge_e": -1.19, "levels": []}}], "in_a_grains_middle": [{"form": "in place of Si", "note": "An electron or hole lies mostly in the host's states.", "r²SCAN": {"site_without_the_guest": {"neighbours": "4 Si at a mean 2.36 Å", "Voronoi_volume_A3": 20.2}, "guest_to_neighbours_A": {"Si": [2.43, 2.43, 2.43, 2.43]}, "guest_Voronoi_volume_A3": 21.5, "largest_move_of_the_host_A": 0.07, "guest_Bader_charge_e": -1.17, "levels": [], "copies_from_their_mean_eV": [-0.01, -0.01, 0.0, 0.0, 0.0, 0.0]}, "HSE06": {"levels": []}}], "at_the_boundary": [{"form": "in place of Si, 0.9 Å from the plane", "such_places_per_nm2": 2.65, "note": "An electron or hole lies mostly in the host's states.", "r²SCAN": {"site_without_the_guest": {"neighbours": "4 Si at a mean 2.35 Å", "Voronoi_volume_A3": 20.3}, "guest_to_neighbours_A": {"Si": [2.37, 2.41, 2.41, 2.48]}, "guest_Voronoi_volume_A3": 21.5, "largest_move_of_the_host_A": 0.11, "guest_Bader_charge_e": -1.17, "levels": [], "segregation_energy_eV": -0.26}, "HSE06": {"levels": [{"eV": 1.22, "filling": 0.5, "share_on_the_guest": 0.04, "share_within_3.2_A": 0.2}]}}, {"form": "in place of Si, 2.4 Å from the plane (the tightest site)", "such_places_per_nm2": 2.65, "r²SCAN": {"site_without_the_guest": {"neighbours": "4 Si at a mean 2.35 Å", "Voronoi_volume_A3": 19.3}, "guest_to_neighbours_A": {"Si": [2.37, 2.37, 2.42, 2.51]}, "guest_Voronoi_volume_A3": 20.7, "largest_move_of_the_host_A": 0.11, "guest_Bader_charge_e": -1.18, "levels": [{"eV": 0.86, "filling": 0.5, "share_on_the_guest": 0.04, "share_within_3.2_A": 0.2}], "segregation_energy_eV": -0.22}}, {"form": "in place of Si, 3.5 Å from the plane", "such_places_per_nm2": 2.65, "note": "An electron or hole lies mostly in the host's states.", "r²SCAN": {"site_without_the_guest": {"neighbours": "4 Si at a mean 2.33 Å", "Voronoi_volume_A3": 19.3}, "guest_to_neighbours_A": {"Si": [2.37, 2.38, 2.39, 2.42]}, "guest_Voronoi_volume_A3": 20.5, "largest_move_of_the_host_A": 0.07, "guest_Bader_charge_e": -1.31, "levels": [], "segregation_energy_eV": -0.16}}, {"form": "in place of Si, 1.7 Å from the plane", "such_places_per_nm2": 2.65, "r²SCAN": {"site_without_the_guest": {"neighbours": "4 Si at a mean 2.39 Å", "Voronoi_volume_A3": 20.9}, "guest_to_neighbours_A": {"Si": [2.38, 2.4, 2.48, 2.61]}, "guest_Voronoi_volume_A3": 22.4, "largest_move_of_the_host_A": 0.19, "guest_Bader_charge_e": -1.02, "levels": [{"eV": 0.83, "filling": 0.5, "share_on_the_guest": 0.07, "share_within_3.2_A": 0.3}], "segregation_energy_eV": -0.15}}, {"form": "in place of Si, 0.2 Å from the plane", "such_places_per_nm2": 2.65, "r²SCAN": {"site_without_the_guest": {"neighbours": "4 Si at a mean 2.38 Å", "Voronoi_volume_A3": 20.5}, "guest_to_neighbours_A": {"Si": [2.38, 2.42, 2.45, 2.59]}, "guest_Voronoi_volume_A3": 21.9, "largest_move_of_the_host_A": 0.12, "guest_Bader_charge_e": -1.01, "levels": [{"eV": 0.82, "filling": 0.5, "share_on_the_guest": 0.05, "share_within_3.2_A": 0.25}], "segregation_energy_eV": -0.14}}, {"form": "in place of Si, 0.3 Å from the plane", "such_places_per_nm2": 2.65, "r²SCAN": {"site_without_the_guest": {"neighbours": "4 Si at a mean 2.39 Å", "Voronoi_volume_A3": 20.8}, "guest_to_neighbours_A": {"Si": [2.39, 2.39, 2.47, 2.64]}, "guest_Voronoi_volume_A3": 22.4, "largest_move_of_the_host_A": 0.16, "guest_Bader_charge_e": -0.98, "levels": [{"eV": 0.8, "filling": 0.5, "share_on_the_guest": 0.06, "share_within_3.2_A": 0.29}], "segregation_energy_eV": -0.09}}, {"form": "in place of Si, 1.0 Å from the plane (the roomiest site)", "such_places_per_nm2": 2.65, "r²SCAN": {"site_without_the_guest": {"neighbours": "4 Si at a mean 2.44 Å", "Voronoi_volume_A3": 22.6}, "guest_to_neighbours_A": {"Si": [2.48, 2.48, 2.51, 2.59]}, "guest_Voronoi_volume_A3": 24.2, "largest_move_of_the_host_A": 0.13, "guest_Bader_charge_e": -0.8, "levels": [{"eV": 0.84, "filling": 0.5, "share_on_the_guest": 0.06, "share_within_3.2_A": 0.25}], "segregation_energy_eV": -0.02}}], "lowest_form": {"segregation_energy_eV": {"r²SCAN": -0.26, "HSE06": -0.26, "DD-PBE0": -0.26, "PBEsol": -0.23}, "agreement": "The methods agree on the sign. In r²SCAN, HSE06, DD-PBE0 and PBEsol the boundary binds the guest. They span 0.03 eV, or 12% of the largest."}, "structure": {"about": "The lowest form at the boundary, relaxed in r²SCAN, in Å, from the guest outwards. The boundary is normal to z.", "cell": [[10.888, 0.0, 0.0], [5.444, 13.88, 0.0], [0.0, 0.0, 31.462]], "atoms": "As 0.00 0.00 0.00; Si 1.29 1.28 -1.52; Si -1.78 -1.37 -0.87; Si -0.97 1.84 1.23; Si 1.84 -1.51 0.69; Si -0.30 -3.06 -1.72; Si -1.42 0.71 3.22; Si 2.53 -0.36 -2.58; Si 0.74 -3.58 0.38; Si 2.64 2.68 -0.09; Si 0.86 3.38 1.42; Si -0.24 2.38 -2.94; Si 2.34 -1.00 2.90; Si -2.83 2.69 -0.11; Si -2.92 -0.33 -2.60; Si -3.68 -1.44 0.69; Si 3.72 -1.35 -0.85; Si 1.10 -2.03 -3.41; Si 0.46 -0.38 4.22; Si -3.11 -1.02 2.90; Si -1.51 0.74 -4.09; Si -4.19 1.27 -1.51; Si -1.70 3.93 -1.85; Si -1.02 -4.27 1.92; Si 4.52 1.78 1.20; Si -0.19 -0.94 -5.07; Si -2.14 -3.02 3.66; Si 4.03 0.72 3.22; Si -5.44 0.01 -0.03; Si 1.93 3.89 3.52; Si -0.16 5.49 1.12; Si 3.93 0.74 -4.08; Si 3.75 3.92 -1.85; Si -1.49 -4.70 -2.93; Si -2.35 2.24 4.74; Si -0.81 -2.03 5.32; Si 3.31 -3.02 3.65; Si 2.53 -5.17 0.61; Si 1.11 3.35 -4.63; Si -4.34 -2.03 -3.40; Si -4.68 -3.56 0.38; Si -2.91 -5.17 0.61; Si -0.72 5.93 -1.09; Si 3.10 2.24 4.74; Si 1.73 0.73 5.89; Si 2.53 -3.62 -4.48; Si -3.52 3.89 3.52; Si 2.52 1.76 -5.66; Si -2.92 -3.61 -4.48; Si 5.22 2.39 -2.95; Si 2.42 4.90 -3.51; Si -2.08 5.61 2.64; Si -4.98 -0.37 4.23; Si 0.35 -5.67 3.32; Si -2.93 1.77 -5.67; Si -5.74 -3.06 -1.72; Si -3.02 4.91 -3.51; Si 1.16 0.12 -6.67; Si -1.58 -2.54 -6.12; Si -2.41 -6.23 -1.41; Si 1.83 -4.55 4.76; Si -3.71 0.73 5.89; Si 3.36 5.61 2.64; Si 1.15 6.56 -2.42; Si -0.90 3.33 6.27; Si 0.51 4.92 5.20; Si -2.26 -0.91 6.85; Si 6.30 3.38 1.43; Si 4.63 -2.03 5.32; Si 1.60 -6.93 1.84; Si 0.51 -3.58 6.44; Si -0.11 -6.22 -4.08; Si -3.61 -4.55 4.76; Si 3.18 -0.91 6.85; Si -0.23 4.46 -6.20; Si -5.64 -0.94 -5.06; Si 4.72 5.93 -1.09; Si 3.87 -2.53 -6.11; Si 0.39 1.77 7.48; Si 5.28 5.49 1.12; Si 1.23 -5.17 -5.67; Si -4.29 0.12 -6.66; Si -1.57 2.86 -7.26; Si -6.46 -4.26 1.91; Si -0.92 6.60 4.39; Si -1.57 6.03 -5.05; Si -3.84 -6.93 1.84; Si 2.49 -1.49 -7.73; Si -0.17 -4.09 -7.22; Si -5.10 -5.67 3.32; Si -0.21 1.20 -8.26; Si -2.95 -1.49 -7.72; Si 4.54 3.33 6.28; Si -0.93 0.13 8.51; Si 1.84 -2.47 8.01; Si 6.55 3.36 -4.64; Si 3.88 2.86 -7.26; Si -4.22 -5.17 -5.67; Si 3.88 6.03 -5.04; Si -2.32 -6.20 5.89; Si -4.94 -3.58 6.44; Si -6.93 -4.71 -2.94; Si -3.60 -2.47 8.01; Si 4.52 6.60 4.40; Si -0.90 -5.17 7.47; Si 5.22 4.46 -6.20; Si -5.56 -6.22 -4.08; Si 1.81 6.00 6.87; Si 5.96 4.92 5.21; Si -2.25 4.41 7.91; Si -1.62 -0.39 -9.29; Si 1.16 -3.05 -8.88; Si 3.19 4.41 7.91; Si 6.60 6.56 -2.42; Si 1.14 5.50 -7.82; Si 1.79 2.85 9.02; Si 4.51 0.13 8.51; Si 5.83 1.77 7.48; Si 0.47 -1.43 9.63; Si 5.24 1.21 -8.26; Si 2.55 -6.81 -6.71; Si -2.90 -6.81 -6.71; Si 2.53 3.91 -8.86; Si -5.61 -4.09 -7.22; Si 3.83 -0.39 -9.29; Si -2.92 3.91 -8.86; Si -7.86 -6.23 -1.41; Si -3.66 2.85 9.02; Si -1.50 -5.73 -8.26; Si 1.21 2.24 -9.84; Si -2.27 -4.08 9.06; Si -4.29 -3.05 -8.88; Si -2.33 1.21 10.06; Si 3.18 -4.08 9.07; Si -0.30 -1.93 -10.41; Si 3.11 1.21 10.06; Si 0.46 -6.82 8.47; Si -4.97 -1.43 9.63; Si -4.23 2.24 -9.84; Si -0.88 5.45 9.53; Si -6.35 -5.17 7.47; Si -0.92 -3.02 10.67; Si 2.61 -4.68 -9.85; Si -2.84 -4.68 -9.85; Si 2.50 0.58 -10.98; Si -2.94 0.58 -10.98; Si 0.46 3.89 10.69; Si 1.82 -0.35 11.26; Si -0.21 6.59 -9.46; Si -7.76 -6.20 5.89; Si 6.58 5.51 -7.82; Si 7.25 6.00 6.87; Si 1.82 -5.73 10.07; Si -1.62 5.00 -10.53; Si -0.19 3.32 -11.34; Si -3.62 -0.35 11.26; Si 4.56 5.46 9.53; Si -0.99 2.26 11.65; Si -4.99 -6.82 8.47; Si -5.74 -1.93 -10.41; Si -3.63 -5.73 10.07; Si -1.57 -3.59 -11.51; Si 1.03 -0.95 -12.08; Si -6.94 -5.73 -8.26; Si 3.82 5.00 -10.53; Si 0.40 -4.70 11.65; Si -1.45 1.71 -12.41; Si 5.24 6.59 -9.46; Si 3.88 -3.59 -11.51; Si 4.45 2.26 11.65; Si 1.24 -6.20 -10.99; Si -2.21 -1.94 12.33; Si -6.36 -3.02 10.67; Si 5.90 3.89 10.69; Si 0.38 0.75 12.80; Si -4.42 -0.95 -12.08; Si 3.24 -1.94 12.33; Si 5.26 3.32 -11.34; Si -2.21 6.56 11.10; Si 3.99 1.71 -12.41; Si 3.23 6.56 11.10; Si -4.21 -6.20 -10.99; Si 2.01 -2.95 -12.83; Si 1.91 5.01 12.22; Si 0.31 -4.67 -12.52; Si -5.04 -4.70 11.65; Si -3.44 -2.95 -12.83; Si 1.80 -3.62 13.14; Si -5.07 0.75 12.80; Si 0.97 4.31 -13.09; Si -0.09 0.31 -13.81; Si 2.41 6.04 -12.21; Si -2.27 3.36 13.31; Si -3.04 6.04 -12.21; Si -0.79 -0.90 14.02; Si 3.18 3.36 13.31; Si -3.64 -3.62 13.14; Si -0.89 -6.35 12.78; Si -5.13 -4.67 -12.52; Si -2.71 2.98 -13.89; Si 2.74 2.98 -13.89; Si 1.30 2.27 14.32; Si 4.65 -0.90 14.02; Si 5.35 0.31 -13.81; Si -4.14 2.27 14.32; Si 7.35 5.01 12.22; Si 0.58 5.99 13.88; Si 0.64 -2.62 14.89; Si -0.39 3.99 14.64; Si 6.42 4.31 -13.09; Si 1.81 1.22 -15.11; Si -0.95 4.44 -14.61; Si -2.38 -5.23 14.22; Si 3.07 -5.23 14.22; Si -1.86 -0.39 -15.35; Si 2.57 -2.50 -15.05; Si -2.88 -2.50 -15.05; Si -3.64 1.22 -15.11; Si -6.33 -6.35 12.78; Si -0.20 -5.72 -14.54; Si 3.58 -0.39 -15.35; Si -1.97 6.55 -14.31; Si -4.80 -2.62 14.89; Si 4.49 4.44 -14.61; Si 5.05 3.99 14.64; Si 3.47 6.55 -14.31; Si -1.13 -3.96 15.69; Si 6.03 6.00 13.88; Si -5.64 -5.72 -14.54; Si 1.70 -6.63 15.62; Si -3.74 -6.63 15.62; Si -6.57 -3.96 15.69"}, "notes_on_the_results": {"doubts": ["In r²SCAN, in the perfect crystal, an electron or hole lies mostly in the host's states and not at the guest, so the energy depends on the cell's size and k-points.", "In r²SCAN, HSE06, DD-PBE0 and PBEsol, in a grain's middle, an electron or hole lies mostly in the host's states and not at the guest, so the energy depends on the cell's size and k-points.", "In r²SCAN and PBEsol, at the boundary, an electron or hole lies mostly in the host's states and not at the guest, so the energy depends on the cell's size and k-points.", "In DD-PBE0, in a grain's middle and at the boundary, the program questioned a state or an energy (uneven_filling)."]}, "run_times": ["relaxations with the learned potential PET-MAD, which propose the guest's sites, 2 runs (216 to 232 atoms): 84 to 120 s each on 16 vCPUs (AMD EPYC).", "r²SCAN relaxation, 3 runs (216 to 232 atoms): 84 to 159 s each on 8 vCPUs (AMD EPYC).", "r²SCAN relaxation, in which at least one calculation stopped for want of memory, 4 runs: 156 to 202 s each on 8 vCPUs (AMD EPYC).", "r²SCAN relaxation, 5 runs (216 to 232 atoms): 19 to 70 s each on one H100.", "r²SCAN relaxation, 13 runs (216 to 232 atoms): 20 to 73 s each on one H200.", "r²SCAN single point, with a search for lower electronic states, in the DFT code, 8 runs (216 to 232 atoms): 13 to 24 s each on one H200.", "r²SCAN band edges of the perfect crystal (2 atoms): 3 s on 16 vCPUs (AMD EPYC).", "r²SCAN relaxation, 14 runs (232 atoms): 334 to 826 s each on 16 vCPUs (AMD EPYC).", "r²SCAN single point, with a search for lower electronic states, in the DFT code, 7 runs (232 atoms): 357 to 504 s each on 16 vCPUs (AMD EPYC).", "HSE06 stresses of the perfect crystal, for its lattice, in the DFT code (2 atoms): 7 s on 16 vCPUs (AMD EPYC).", "HSE06 single point, with a search for lower electronic states, in the DFT code, 3 runs (232 atoms): 27 to 37 s each on one H200.", "HSE06 band edges of the perfect crystal (2 atoms): 5 s on 16 vCPUs (AMD EPYC).", "r²SCAN electronic permittivity of the perfect crystal (2 atoms): 3 s on 16 vCPUs (AMD EPYC).", "DD-PBE0 stresses of the perfect crystal, for its lattice, in the DFT code (2 atoms): 12 s on 16 vCPUs (AMD EPYC).", "DD-PBE0 single point, with a search for lower electronic states, in the DFT code (232 atoms): 43 s on one H100.", "DD-PBE0 single point, with a search for lower electronic states, in the DFT code, 2 runs (232 atoms): 30 to 36 s each on one H200.", "DD-PBE0 band edges of the perfect crystal (2 atoms): 5 s on 16 vCPUs (AMD EPYC).", "PBEsol stresses of the perfect crystal, for its lattice, in the DFT code (2 atoms): 3 s on 16 vCPUs (AMD EPYC).", "PBEsol single point, with a search for lower electronic states, in the DFT code, in which at least one calculation stopped for want of memory, 2 runs: 334 to 340 s each on 8 vCPUs (AMD EPYC).", "PBEsol single point, with a search for lower electronic states, in the DFT code, 2 runs (232 atoms): 13 to 17 s each on one H200.", "PBEsol single point, with a search for lower electronic states, in the DFT code (232 atoms): 357 s on 8 vCPUs (AMD EPYC).", "PBEsol band edges of the perfect crystal (2 atoms): 3 s on 16 vCPUs (AMD EPYC).", "r²SCAN relaxation, in which at least one calculation stopped for want of memory, 2 runs: 206 to 263 s each on 16 vCPUs (AMD EPYC).", "r²SCAN single point, with a search for lower electronic states, in the DFT code (232 atoms): 23 s on one H100."]}